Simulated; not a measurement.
{"formula": "Mg5RhAg", "space_group": "P4/mmm", "property": "electric field gradients and quadrupole couplings", "method": {"name": "r²SCAN", "program": "dft", "known_error": "In our tests on 74 crystals, 83 quadrupole couplings of various elements lay typically 10% from the measured ones, and within 25% four times in five, though small ones can be far off."}, "notes": ["The gradients are for atoms at rest. Vzz is the tensor's principal value of largest size. A coupling is the size of eQVzz/h, for the isotope's tabulated quadrupole moment Q (Stone, IAEA, INDC(NDS)-0833, 2021). A site's number counts its element's sites in the structure's order."], "caution": "Some of these results are doubtful; see the notes after them.", "structure": {"cell": {"a": 4.593, "c": 6.512}, "sites": [["Mg", "1a", 0, 0, 0], ["Mg", "4i", 0, 0.5, 0.2841], ["Rh", "1b", 0, 0, 0.5], ["Ag", "1c", 0.5, 0.5, 0]], "relaxed_in": "r²SCAN", "starting_structure": "a calculated one from the Alexandria database"}, "values": {"sites": {"Mg1": {"Vzz_1e21_V_per_m2": -0.92, "asymmetry": 0.0, "Vzz_axis": "along c (towards a neighbouring Rh)", "isotope": "25Mg", "quadrupole_coupling_size_MHz": 4.44, "highest_NQR_line_MHz": 1.33}, "Mg2": {"Vzz_1e21_V_per_m2": 1.57, "asymmetry": 0.93, "Vzz_axis": "at right angles to c", "isotope": "25Mg", "quadrupole_coupling_size_MHz": 7.56, "highest_NQR_line_MHz": 2.02}, "Rh": {"Vzz_1e21_V_per_m2": -0.06, "asymmetry": 0.0}, "Ag": {"Vzz_1e21_V_per_m2": 8.26, "asymmetry": 0.0}}}, "ground_state": {"method": "r²SCAN", "program": "dft", "energy_above_hull_meV_per_atom": 64, "magnetic_order": "none"}, "notes_on_the_results": {"notes": ["At Rh and Ag, a coarser mesh of k-points may change the gradient by up to a quarter, or by 0.04 × 10²¹ V/m² where it is small.", "Where the asymmetry is near 1, Vzz's sign and axis say little."]}, "run_times": {"this_property": ["r²SCAN single point with electric field gradients (7 atoms, 2,916 k-points): 11 s on 16 vCPUs (AMD EPYC).", "r²SCAN single point with electric field gradients (7 atoms, 1,372 k-points): 21 s on 4 vCPUs (AMD EPYC).", "Together these used 4.3 vCPU-minutes."]}}